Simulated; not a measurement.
{"formula": "InSiSe3", "space_group": "P-31m", "property": "point defect", "of": {"defect": "Si vacancy"}, "method": {"name": "HSE06 supercell at one k-point, with the atoms held where r²SCAN+rVV10 left them after a search in PBEsol, and corrected for its size", "program": "VASP 6.6.1, with our DFT code for the band gap and the permittivities, and pydefect 0.10.1 for the correction", "known_error": "This sort of defect wasn't checked systematically, but donors' levels deeper than 0.1 eV were 0.3 eV from measured ones on average, and anion vacancies' 0.5 eV."}, "notes": ["Charges from +2 to −2 were calculated, in a supercell of 60 atoms whose images lie 11.3 Å apart. There, at one mean-value k-point, away from Γ, VASP relaxed 19 defect structures with PBEsol, and then, with r²SCAN+rVV10, the best at each charge that the defect held. A relaxation stops, often at its first step in the second functional, once it is predicted to gain under 4 meV more in the first or 8 meV in the second, and that gain is counted. One that runs out of steps may have up to 50 meV left. The size correction (after Kumagai and Oba) uses a static permittivity of 6.4 to 16.7 by axis.", "The remaining notes are on the crystal's structure and ground state.", "The gap in r²SCAN+rVV10 is typically 20 to 30% too narrow, by our tests."], "caution": "Some of these results are doubtful; see the notes after them.", "values": {"host_band_gap_eV": 1.64, "stable_charges": [2, 1, 0, -2], "further_charges_may_be_stable": true, "transition_levels": [{"charges": "+2/+1", "above_valence_band_eV": 0.57, "below_conduction_band_eV": 1.07}, {"charges": "+1/0", "above_valence_band_eV": 0.83, "below_conduction_band_eV": 0.8}, {"charges": "0/-2", "above_valence_band_eV": 1.29, "below_conduction_band_eV": 0.34}]}, "structure": {"cell": {"a": 6.519, "c": 6.788}, "sites": [["In", "2c", "1/3", "2/3", 0], ["Si", "2e", 0, 0, 0.1677], ["Se", "6k", 0.3362, 0, 0.2608]], "relaxed_in": "r²SCAN+rVV10", "starting_structure": "a calculated one, made by putting other elements into a structure from the Materials Project or the Crystallography Open Database and relaxing it with the learned potential PET-OMat"}, "ground_state": {"method": "r²SCAN+rVV10", "program": "our DFT code", "energy_above_hull_meV_per_atom": 0, "magnetic_order": "none"}, "notes_on_the_results": {"notes": ["VASP then ran HSE06 on five of the defect's structures and on the perfect cell, with the atoms held. Those are the states that were stable in r²SCAN or might become so, and the hybrid hasn't tested any other charge. The valence-band top is the perfect cell's highest level, moved by r²SCAN's step from its k-point to the true top, and the gap of 1.6 eV is HSE06's by our DFT code.", "As the Fermi level rises through the gap, the defect's charge goes from +2 to +1, then 0, then −2. (+2/+1) lies 0.57 eV above the valence-band top and 1.07 eV below the conduction-band bottom. (+1/0) lies 0.83 eV above the valence-band top and 0.80 eV below the conduction-band bottom. (0/−2) lies 1.29 eV above the valence-band top and 0.34 eV below the conduction-band bottom. It takes more than one electron at once (negative U), and there the charge −1 lies 0.41 eV higher.", "Counting from the valence-band top, the study from r²SCAN+rVV10's energies, in the same gap, has (+2/+1) at 0.54 eV; (+1/0) at 0.87 eV; (0/−2) at 1.14 eV.", "At a charge of 0, one Se atom nearby moves 2.4 Å, into the empty site, and then has 1 Si at 2.27 Å and 2 Se at 2.58 to 2.61 Å. At a charge of +1, with one unpaired electron and 85% of the atoms' spin on three Se, one Se atom nearby moves 2.2 Å, into the empty site, and then has 1 Si at 2.33 Å and 2 Se at 2.52 to 2.56 Å. At a charge of −2, one Si atom nearby moves 1.1 Å, to lie between two empty sites, and then has 6 Se at 2.49 to 2.54 Å. At a charge of +2, one Se atom nearby moves 2.1 Å, into the empty site, and then has 2 Se at 2.38 Å and 1 Si at 2.39 Å.", "At a charge of 0, +1 and +2 it has in effect become Se on Si's site beside a vacancy of Se. No barrier to that change was calculated, so a plain vacancy may persist, with other levels. Only the nearest neighbours are listed, so longer bonds may be left out.", "The study in r²SCAN has these doubts, which the hybrid hasn't tested. Two or more of the vacancy's holes can bond the anions around it in many ways, and the search began from few of those. In our tests on cations' vacancies a wider one lowered some states by over 1 eV, and changed the stable charges of 25 of 38, mostly by adding a positive one low in the gap. So at the charges that hold that many holes the energy may be too high, and a stable charge or a level may be missing or wrong."]}, "run_times": {"this_property": ["Our DFT code, r²SCAN single point, 2 runs (10 atoms): 7 s (4×4×4 k-mesh) and 15 s (192 k-points) on 4 vCPUs (Intel Xeon).", "Our DFT code, r²SCAN single point with band energies, 4 runs (10 atoms): from 7 s (4×4×4 k-mesh, bands at 15 k-points) to 13 s (4×4×4 k-mesh, bands at 55 k-points) on 4 vCPUs, summing to 40 s.", "Our DFT code, HSE06 single point with band energies (10 atoms, 4×4×4 k-mesh, bands at 3 k-points): 64 s on 16 vCPUs (AMD EPYC).", "Our DFT code, r²SCAN DFPT Γ-point phonons, permittivity and Born charges with their ground state (10 atoms, 4×4×4 k-mesh, 6×6×6 k-mesh for the density and further k-points of its own for the field's response): 80 s on 16 vCPUs (AMD EPYC).", "pydefect, finite-size charge corrections, 22 runs: 2 to 3 s each on 4 vCPUs, summing to 53 s.", "Its runs, timed or not, include those on the perfect crystal, and the semilocal search for the defect's structures."]}}